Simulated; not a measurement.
{"formula": "Y6NiBr10", "space_group": "P-1", "property": "orbital make-up of the electronic states", "method": {"name": "r²SCAN+rVV10, with Löwdin's projections of the states", "program": "our DFT code", "known_error": "In our tests on 61 crystals, our DFT code and VASP agreed within 0.05 eV on a centre and 1 point on a share nine times in ten, but another choice of orbitals often changes a share by 10 to 60% of itself, and typically moves a centre by 0.1 eV, or by 0.3 for an early metal's d and 0.7 for a metal's p."}, "notes": ["Our DFT code projects the states on free atoms' orbitals, made orthogonal by Löwdin's method, and our own script averages over energy, so counts and shares are approximate.", "A shell's centre is the mean energy of the middle 80% of its filled states, over all its element's atoms, and its marks are the means around their 10% and 90% points. Its count includes its share of the bonds, so a formally empty shell has one too.", "Energies are from the valence-band top, and states are counted down to −12 eV, or −17 for Y 4d and Br 4p. A shell may have gaps between its marks, so its centre is a mean and needn't be a level. Weight in a distant band can pull a mark far out, and the centre too.", "The shares of the highest filled and the lowest empty state are means over any states that are degenerate with them. Those within 0.3 eV can differ, since a flatter band nearby can outweigh that state.", "The rest of the states lies in shells that aren't named, such as most elements' outer s, or in no orbital, as between the atoms. Most metals' empty p shells aren't projected on, so their neighbours' counts and shares take in part of that weight.", "The d shell of Y is wide enough to take in part of the neighbours' states, so its weight in the filled states can be too high.", "These states are calculated without spin–orbit coupling, which would split Br 4p."], "caution": "The crystal's structure or ground state is in some doubt; see the notes after the results.", "values": {"filled_shells": {"Y 4d": {"electrons_per_atom": 1.9, "centre_eV": -2.85, "lower_mark_eV": -6.2, "upper_mark_eV": -0.2}, "Ni 3d": {"electrons_per_atom": 8.6, "centre_eV": -2.41, "lower_mark_eV": -2.5, "upper_mark_eV": -2.3}, "Br 4p": {"electrons_per_atom": 5.4, "centre_eV": -4.99, "lower_mark_eV": -6.2, "upper_mark_eV": -3.9}}, "shares_within_0.3_eV_of_the_valence_band_top_percent": {"Y 4d": 72, "Br 4p": 8, "the rest": 20}, "shares_within_0.3_eV_of_the_conduction_band_bottom_percent": {"Y 4d": 76, "Ni 3d": 16, "Br 4p": 4, "the rest": 5}, "shares_of_the_highest_filled_state_percent": {"Y 4d": 68, "Br 4p": 10, "the rest": 21}, "shares_of_the_lowest_empty_state_percent": {"Y 4d": 74, "Ni 3d": 19, "Br 4p": 3, "the rest": 5}}, "structure": {"cell": {"a": 7.186, "b": 8.978, "c": 8.983, "alpha": 108.51, "beta": 97.21, "gamma": 105.97}, "sites": [["Y", "2i", 0.0253, 0.6999, 0.9053], ["Y", "2i", 0.1215, 0.0418, 0.7513], ["Y", "2i", 0.3638, 0.1378, 0.1791], ["Ni", "1a", 0, 0, 0], ["Br", "2i", 0.0887, 0.3715, 0.8194], ["Br", "2i", 0.2064, 0.7315, 0.6402], ["Br", "2i", 0.2662, 0.0862, 0.4654], ["Br", "2i", 0.3684, 0.4676, 0.2777], ["Br", "2i", 0.4493, 0.8165, 0.0892]], "relaxed_in": "r²SCAN+rVV10", "starting_structure": "a calculated one from the Materials Project"}, "ground_state": {"method": "r²SCAN+rVV10", "program": "our DFT code", "energy_above_hull_meV_per_atom": 0, "magnetic_order": "none"}, "notes_on_the_results": {"notes": ["The remaining notes are on the crystal's structure and ground state.", "At its size, the gap in r²SCAN+rVV10 is typically 20 to 40% too narrow, by our tests, and can be under half the real one."]}, "run_times": {"this_property": ["Our DFT code, r²SCAN+rVV10 single point with density of states (17 atoms, 80 k-points, 441-point k-mesh for the density of states): 74 s on 16 vCPUs (AMD EPYC)."]}}